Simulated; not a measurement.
{"material": "amorphous Sc₁O₁.₀₉N₀.₂₇ on SiGe", "family": "amorphous insulators on silicon, germanium and other cubic channels", "design": {"channel": "SiGe", "host": "Sc", "guest": null, "share": 0.3, "nitrogen": 0.2}, "what": "one periodic stack of partly crystallised Sc₁O₁.₀₉N₀.₂₇ and SiGe(001), with two interfaces", "formula": "Sc54Ge44N18O70Si44", "method": "A stack is periodic, with two abrupt interfaces on SiGe(001), and has no native oxide, interlayer, hydrogen or fixed charge. The insulator has just enough extra anions to take the electrons of the faces' cut bonds. The channel is an unstrained, ordered cell of eight atoms, and not a random alloy. The insulator was melted and quenched between the faces by the learned potential PET-MAD, with every mass set to 25 u, under restraints that keep the channel whole, its back bonds free of anions, the anions apart and the film unpolarised. Then r²SCAN relaxed it for up to about eight steps at one k-point, with the channel's inner planes held, and lined up the two sides by the potentials at their atoms. The insulator's edges are medians over 6 cells of the glass alone, which PET-MAD quenched and r²SCAN relaxed. They are from PBE0 with 1/ε∞ of exact exchange, in one snapshot of PET-MAD's zero-point and 300 K vibrations. The channel's edges are HSE06's at r²SCAN's lattice, with the valence edge raised as spin–orbit coupling raises r²SCAN's. The code is our DFT code, but for the channel's lattice and spin–orbit shift and the glass's ε∞, which are VASP's.", "check_against_measurements": {"summary": "This method failed its check, against internal photoemission from one group on 12 channels and photoemission from seven groups on silicon. Between channels, a change in the insulator's conduction edge over the channel's valence edge was 0.68 eV off (root mean square), where 0.5 was allowed and predicting no change gives 0.70. A change of insulator was 0.69 eV off for electrons, against 0.64, and 0.87 for holes, against 0.92. Without silica, both were about twice as far off as predicting no change. Against internal photoemission, the conduction edges of insulators other than silica lay 0.5 eV too low on silicon, on average, and 0.5 eV too high on germanium. Barriers for holes were 0.7 eV too high on average, and Al₂O₃'s and HfO₂'s on silicon 0.9 to 2.3 eV too high. Nine of the alloy channels weren't compared, SiGe among them. The channel's gap, which the barrier for electrons subtracts, is unchecked, as are the density, the permittivity and the bonds.", "properties": {}}, "caveats": ["The potential feels no long-range field, and it sets where the ions near the interface end up, and so the interface's dipole. Melting eight pairs again in r²SCAN moved their mean barriers by up to 0.7 eV, and the standard errors leave that out.", "A stack has a gap if r²SCAN gives it over 0.3 eV at its one k-point. The others are averaged in, and the mean is unsound if they are the majority.", "By our own rule, a cell is partly crystallised if its cations' strongest Bragg peak is over half a perfect crystal's. Glassy ones have 0.15 to 0.4 of it, and some lie between.", "The hybrid's gaps of these glasses can miss those of real films by about 2 eV either way. Silica's is 9.9 eV against a measured 8.9 (Afanas'ev and Stesmans, 2000)."], "this_stack": {"electron_barrier_ev": 1.606, "hole_barrier_ev": 1.772, "r2scan_gap_at_one_k_point_ev": 0.539}, "mean_of_all_stacks": {"electron_barrier_ev": 1.619, "hole_barrier_ev": 1.759, "percent_with_a_gap": 70.0}, "partly_crystallised": true, "strongest_bragg_peak_of_the_cations": 0.504, "mean_atom_of_the_channel_faces": {"bonds_to_insulator_anions": 1.875, "bonds_to_insulator_cations": 0.0, "bonds_along_the_face": 0.0, "share_with_under_four_bonds": 0.125}, "largest_force_left_ev_angstrom": 0.061, "quench_ps": 14.4, "structure_from_learned_potential": {"lattice_angstrom": [[11.106, 0.0, 0.0], [0.0, 11.106, 0.0], [0.0, 0.0, 31.11]], "sites_fractional": [["Si", 0.989, 0.9713, 0.4539], ["Ge", 0.2593, 0.2559, 0.4534], ["Si", 0.0284, 0.5247, 0.4405], ["Ge", 0.2236, 0.7294, 0.4434], ["Si", 0.524, 0.0211, 0.4428], ["Ge", 0.7214, 0.2257, 0.4483], ["Si", 0.4753, 0.476, 0.4574], ["Ge", 0.7785, 0.7705, 0.4505], ["Si", 0.133, 0.3743, 0.4019], ["Ge", 0.3837, 0.1355, 0.4014], ["Si", 0.1217, 0.8827, 0.402], ["Ge", 0.388, 0.6212, 0.4064], ["Si", 0.6164, 0.3794, 0.4059], ["Ge", 0.8859, 0.1222, 0.4076], ["Si", 0.6309, 0.8766, 0.4028], ["Ge", 0.8843, 0.6343, 0.3992], ["Si", 0.0043, 0.2502, 0.3595], ["Ge", 0.2519, 0.0067, 0.3587], ["Si", 0.0072, 0.7557, 0.3556], ["Ge", 0.2522, 0.5042, 0.3579], ["Si", 0.5069, 0.2564, 0.3568], ["Ge", 0.7548, 0.0035, 0.3586], ["Si", 0.5065, 0.7509, 0.3593], ["Ge", 0.7469, 0.5028, 0.3598], ["Si", 0.1223, 0.125, 0.3124], ["Ge", 0.3778, 0.375, 0.3124], ["Si", 0.1223, 0.625, 0.3124], ["Ge", 0.3778, 0.875, 0.3124], ["Si", 0.6223, 0.125, 0.3124], ["Ge", 0.8778, 0.375, 0.3124], ["Si", 0.6223, 0.625, 0.3124], ["Ge", 0.8778, 0.875, 0.3124], ["Si", 0.0027, 0.0, 0.2678], ["Ge", 0.2472, 0.25, 0.2678], ["Si", 0.0027, 0.5, 0.2678], ["Ge", 0.2472, 0.75, 0.2678], ["Si", 0.5027, 0.0, 0.2678], ["Ge", 0.7472, 0.25, 0.2678], ["Si", 0.5027, 0.5, 0.2678], ["Ge", 0.7472, 0.75, 0.2678], ["Si", 0.1223, 0.375, 0.2231], ["Ge", 0.3778, 0.125, 0.2231], ["Si", 0.1223, 0.875, 0.2231], ["Ge", 0.3778, 0.625, 0.2231], ["Si", 0.6223, 0.375, 0.2231], ["Ge", 0.8778, 0.125, 0.2231], ["Si", 0.6223, 0.875, 0.2231], ["Ge", 0.8778, 0.625, 0.2231], ["Si", 0.0027, 0.25, 0.1785], ["Ge", 0.2472, 0.0, 0.1785], ["Si", 0.0027, 0.75, 0.1785], ["Ge", 0.2472, 0.5, 0.1785], ["Si", 0.5027, 0.25, 0.1785], ["Ge", 0.7472, 0.0, 0.1785], ["Si", 0.5027, 0.75, 0.1785], ["Ge", 0.7472, 0.5, 0.1785], ["Si", 0.1223, 0.125, 0.1339], ["Ge", 0.3778, 0.375, 0.1339], ["Si", 0.1223, 0.625, 0.1339], ["Ge", 0.3778, 0.875, 0.1339], ["Si", 0.6223, 0.125, 0.1339], ["Ge", 0.8778, 0.375, 0.1339], ["Si", 0.6223, 0.625, 0.1339], ["Ge", 0.8778, 0.875, 0.1339], ["Si", 0.9975, 0.0075, 0.0902], ["Ge", 0.2519, 0.2439, 0.0873], ["Si", 0.0012, 0.5003, 0.088], ["Ge", 0.2481, 0.7504, 0.089], ["Si", 0.5044, 0.9999, 0.0855], ["Ge", 0.746, 0.2491, 0.086], ["Si", 0.5026, 0.4999, 0.0884], ["Ge", 0.7449, 0.7491, 0.0892], ["Si", 0.1195, 0.3704, 0.044], ["Ge", 0.3805, 0.1218, 0.0376], ["Si", 0.1166, 0.8791, 0.0493], ["Ge", 0.388, 0.6368, 0.0432], ["Si", 0.6119, 0.3705, 0.0415], ["Ge", 0.8813, 0.1281, 0.0402], ["Si", 0.6271, 0.8709, 0.0408], ["Ge", 0.8691, 0.621, 0.0442], ["Si", 0.0304, 0.2289, 0.9952], ["Ge", 0.2198, 0.0092, 0.9981], ["Si", 0.9855, 0.7652, 0.0066], ["Ge", 0.276, 0.4778, 0.0081], ["Si", 0.4726, 0.2764, 0.9917], ["Ge", 0.7737, 0.9765, 0.9948], ["Si", 0.5298, 0.7333, 0.9922], ["Ge", 0.7174, 0.5177, 0.9984], ["Sc", 0.5237, 0.6646, 0.6453], ["Sc", 0.8875, 0.3461, 0.6799], ["O", 0.9863, 0.2852, 0.9493], ["O", 0.4231, 0.0973, 0.7832], ["Sc", 0.5504, 0.9828, 0.8087], ["Sc", 0.9691, 0.6915, 0.513], ["O", 0.5506, 0.4733, 0.6331], ["O", 0.443, 0.0073, 0.7061], ["O", 0.0509, 0.3415, 0.7995], ["Sc", 0.8218, 0.1458, 0.831], ["O", 0.1985, 0.8078, 0.8781], ["Sc", 0.6342, 0.6667, 0.5478], ["O", 0.9032, 0.5207, 0.6456], ["O", 0.9628, 0.3391, 0.5576], ["O", 0.6862, 0.9826, 0.7555], ["O", 0.443, 0.9351, 0.4726], ["Sc", 0.2693, 0.6703, 0.838], ["Sc", 0.7267, 0.493, 0.6214], ["Sc", 0.6609, 0.3454, 0.7437], ["O", 0.2678, 0.355, 0.7909], ["O", 0.3615, 0.5813, 0.678], ["O", 0.8702, 0.8711, 0.6102], ["O", 0.4823, 0.3297, 0.7381], ["Sc", 0.3783, 0.345, 0.9065], ["Sc", 0.6531, 0.1687, 0.6478], ["O", 0.2906, 0.8181, 0.5253], ["Sc", 0.399, 0.6864, 0.7326], ["Sc", 0.0809, 0.83, 0.9255], ["O", 0.3703, 0.3781, 0.4646], ["O", 0.2247, 0.8379, 0.6143], ["O", 0.1766, 0.0694, 0.821], ["O", 0.4875, 0.2291, 0.6599], ["O", 0.386, 0.5996, 0.7909], ["Sc", 0.4597, 0.614, 0.9113], ["Sc", 0.7227, 0.6265, 0.7432], ["Sc", 0.8919, 0.418, 0.8008], ["Sc", 0.8603, 0.3369, 0.9066], ["O", 0.9367, 0.5723, 0.5578], ["N", 0.6958, 0.6827, 0.6164], ["Sc", 0.1781, 0.9608, 0.544], ["O", 0.7908, 0.4618, 0.9504], ["Sc", 0.1939, 0.6739, 0.6692], ["Sc", 0.0774, 0.1633, 0.7756], ["Sc", 0.6658, 0.9032, 0.6089], ["Sc", 0.0391, 0.917, 0.634], ["O", 0.7543, 0.2864, 0.5007], ["O", 0.5202, 0.2713, 0.5539], ["O", 0.0114, 0.9744, 0.8906], ["O", 0.7048, 0.9973, 0.6678], ["Sc", 0.6086, 0.1061, 0.9038], ["O", 0.2374, 0.9287, 0.9477], ["O", 0.9313, 0.4742, 0.4741], ["Sc", 0.4348, 0.4191, 0.7934], ["Sc", 0.3696, 0.8852, 0.9029], ["O", 0.3378, 0.046, 0.5568], ["O", 0.2225, 0.818, 0.7945], ["O", 0.7572, 0.4595, 0.7091], ["Sc", 0.4437, 0.9145, 0.5337], ["Sc", 0.6525, 0.1623, 0.5364], ["O", 0.4339, 0.7416, 0.8655], ["O", 0.4735, 0.8468, 0.7756], ["N", 0.8322, 0.7734, 0.72], ["Sc", 0.5873, 0.8877, 0.71], ["O", 0.7062, 0.7339, 0.8016], ["N", 0.1099, 0.6347, 0.4678], ["O", 0.904, 0.8682, 0.98], ["O", 0.5164, 0.2251, 0.9449], ["N", 0.884, 0.7385, 0.8936], ["Sc", 0.2683, 0.6998, 0.5737], ["Sc", 0.9323, 0.1999, 0.5923], ["O", 0.4424, 0.6425, 0.5792], ["O", 0.717, 0.2461, 0.8818], ["O", 0.0599, 0.0219, 0.4963], ["O", 0.1259, 0.5784, 0.7217], ["Sc", 0.7631, 0.6054, 0.9097], ["O", 0.7588, 0.2902, 0.7968], ["O", 0.2068, 0.1025, 0.7337], ["Sc", 0.4049, 0.1802, 0.5976], ["N", 0.1229, 0.123, 0.9752], ["O", 0.1699, 0.584, 0.6095], ["N", 0.6214, 0.6281, 0.9678], ["O", 0.605, 0.5678, 0.876], ["O", 0.4477, 0.7782, 0.9511], ["O", 0.5809, 0.0754, 0.5952], ["O", 0.0307, 0.2994, 0.6371], ["Sc", 0.3864, 0.1773, 0.7187], ["N", 0.3755, 0.3892, 0.9754], ["O", 0.9071, 0.5805, 0.7749], ["Sc", 0.1781, 0.404, 0.846], ["Sc", 0.9434, 0.6491, 0.8396], ["Sc", 0.0882, 0.1543, 0.9063], ["Sc", 0.3438, 0.1519, 0.8389], ["Sc", 0.8408, 0.4335, 0.5253], ["N", 0.4538, 0.0258, 0.8709], ["O", 0.1106, 0.5779, 0.837], ["O", 0.782, 0.2902, 0.6254], ["N", 0.6164, 0.4915, 0.7894], ["O", 0.5154, 0.5341, 0.5026], ["N", 0.2337, 0.2552, 0.8834], ["N", 0.7303, 0.9896, 0.8452], ["O", 0.4812, 0.3109, 0.8471], ["Sc", 0.8325, 0.0488, 0.713], ["Sc", 0.8291, 0.9169, 0.8974], ["O", 0.6086, 0.8487, 0.5495], ["N", 0.8909, 0.8699, 0.4772], ["N", 0.2868, 0.8154, 0.704], ["O", 0.5103, 0.8537, 0.6408], ["O", 0.9222, 0.0649, 0.7777], ["Sc", 0.1535, 0.409, 0.7408], ["Sc", 0.1067, 0.9067, 0.831], ["O", 0.8097, 0.0881, 0.5606], ["O", 0.9731, 0.8063, 0.8015], ["N", 0.5716, 0.6978, 0.711], ["O", 0.0228, 0.2858, 0.7218], ["Sc", 0.8554, 0.7206, 0.6528], ["Sc", 0.6544, 0.3998, 0.846], ["Sc", 0.0291, 0.4721, 0.6006], ["O", 0.2591, 0.3207, 0.6967], ["O", 0.2738, 0.1001, 0.6447], ["Sc", 0.1349, 0.1836, 0.6751], ["O", 0.0498, 0.8157, 0.5481], ["N", 0.3313, 0.5104, 0.8803], ["O", 0.9886, 0.0511, 0.6747], ["O", 0.3504, 0.3595, 0.602], ["Sc", 0.9982, 0.7132, 0.7409], ["O", 0.7651, 0.6808, 0.4999], ["O", 0.0318, 0.7618, 0.6705], ["Sc", 0.5529, 0.6624, 0.8186], ["Sc", 0.3457, 0.9294, 0.6557], ["Sc", 0.3112, 0.9368, 0.7552], ["O", 0.0453, 0.0415, 0.5832], ["Sc", 0.4883, 0.4415, 0.5668], ["O", 0.9538, 0.2166, 0.8674], ["Sc", 0.9147, 0.9483, 0.5463], ["Sc", 0.3975, 0.4024, 0.6613], ["N", 0.7189, 0.0054, 0.9419], ["N", 0.8436, 0.4798, 0.8615], ["Sc", 0.8034, 0.8784, 0.7896], ["N", 0.6198, 0.1091, 0.4714], ["O", 0.6841, 0.4843, 0.5598], ["O", 0.7603, 0.2131, 0.7054], ["O", 0.0728, 0.7055, 0.971]]}, "structure_after_r2scan": {"lattice_angstrom": [[11.106, 0.0, 0.0], [0.0, 11.106, 0.0], [0.0, 0.0, 31.11]], "sites_fractional": [["Si", 0.9844, 0.9683, 0.4534], ["Ge", 0.2587, 0.2616, 0.4626], ["Si", 0.0309, 0.523, 0.4421], ["Ge", 0.2223, 0.74, 0.4557], ["Si", 0.5164, 0.007, 0.4449], ["Ge", 0.7141, 0.2188, 0.4474], ["Si", 0.4717, 0.4842, 0.456], ["Ge", 0.7752, 0.7687, 0.4488], ["Si", 0.1366, 0.3692, 0.4031], ["Ge", 0.3723, 0.1356, 0.4045], ["Si", 0.1226, 0.8779, 0.4043], ["Ge", 0.3768, 0.6301, 0.4088], ["Si", 0.6128, 0.3783, 0.4063], ["Ge", 0.8839, 0.1219, 0.4076], ["Si", 0.6272, 0.8725, 0.4006], ["Ge", 0.8833, 0.6299, 0.398], ["Si", 0.0044, 0.2507, 0.3598], ["Ge", 0.2498, 0.0036, 0.3594], ["Si", 0.0075, 0.7553, 0.3566], ["Ge", 0.2506, 0.5043, 0.3595], ["Si", 0.5012, 0.251, 0.3588], ["Ge", 0.7536, 0.0025, 0.3588], ["Si", 0.5015, 0.7471, 0.3591], ["Ge", 0.7445, 0.4987, 0.3593], ["Si", 0.1223, 0.125, 0.3124], ["Ge", 0.3778, 0.375, 0.3124], ["Si", 0.1223, 0.625, 0.3124], ["Ge", 0.3778, 0.875, 0.3124], ["Si", 0.6223, 0.125, 0.3124], ["Ge", 0.8778, 0.375, 0.3124], ["Si", 0.6223, 0.625, 0.3124], ["Ge", 0.8778, 0.875, 0.3124], ["Si", 0.0027, 0.0, 0.2678], ["Ge", 0.2472, 0.25, 0.2678], ["Si", 0.0027, 0.5, 0.2678], ["Ge", 0.2472, 0.75, 0.2678], ["Si", 0.5027, 0.0, 0.2678], ["Ge", 0.7472, 0.25, 0.2678], ["Si", 0.5027, 0.5, 0.2678], ["Ge", 0.7472, 0.75, 0.2678], ["Si", 0.1223, 0.375, 0.2231], ["Ge", 0.3778, 0.125, 0.2231], ["Si", 0.1223, 0.875, 0.2231], ["Ge", 0.3778, 0.625, 0.2231], ["Si", 0.6223, 0.375, 0.2231], ["Ge", 0.8778, 0.125, 0.2231], ["Si", 0.6223, 0.875, 0.2231], ["Ge", 0.8778, 0.625, 0.2231], ["Si", 0.0027, 0.25, 0.1785], ["Ge", 0.2472, 0.0, 0.1785], ["Si", 0.0027, 0.75, 0.1785], ["Ge", 0.2472, 0.5, 0.1785], ["Si", 0.5027, 0.25, 0.1785], ["Ge", 0.7472, 0.0, 0.1785], ["Si", 0.5027, 0.75, 0.1785], ["Ge", 0.7472, 0.5, 0.1785], ["Si", 0.1223, 0.125, 0.1339], ["Ge", 0.3778, 0.375, 0.1339], ["Si", 0.1223, 0.625, 0.1339], ["Ge", 0.3778, 0.875, 0.1339], ["Si", 0.6223, 0.125, 0.1339], ["Ge", 0.8778, 0.375, 0.1339], ["Si", 0.6223, 0.625, 0.1339], ["Ge", 0.8778, 0.875, 0.1339], ["Si", 0.9983, 0.006, 0.0896], ["Ge", 0.2525, 0.2441, 0.0877], ["Si", 0.0015, 0.4994, 0.0881], ["Ge", 0.2471, 0.7505, 0.089], ["Si", 0.5044, 0.9993, 0.0861], ["Ge", 0.7461, 0.2482, 0.0865], ["Si", 0.5019, 0.498, 0.0881], ["Ge", 0.7464, 0.7474, 0.0891], ["Si", 0.117, 0.3668, 0.0436], ["Ge", 0.3829, 0.1243, 0.0381], ["Si", 0.1156, 0.8764, 0.0477], ["Ge", 0.3866, 0.637, 0.0427], ["Si", 0.6119, 0.3668, 0.0411], ["Ge", 0.8785, 0.1263, 0.0398], ["Si", 0.6244, 0.8681, 0.0413], ["Ge", 0.8709, 0.619, 0.0433], ["Si", 0.0287, 0.2235, 0.9953], ["Ge", 0.224, 0.0115, 1.0], ["Si", 0.9808, 0.7656, 0.0044], ["Ge", 0.2821, 0.4689, 0.0115], ["Si", 0.4727, 0.2753, 0.9902], ["Ge", 0.7665, 0.9746, 0.9958], ["Si", 0.5315, 0.7282, 0.9923], ["Ge", 0.7195, 0.5124, 0.9993], ["Sc", 0.5091, 0.6638, 0.6422], ["Sc", 0.8737, 0.3377, 0.6804], ["O", 0.9851, 0.2792, 0.9492], ["O", 0.4126, 0.0879, 0.7805], ["Sc", 0.5396, 0.9737, 0.8055], ["Sc", 0.9538, 0.6751, 0.5118], ["O", 0.5281, 0.4741, 0.6229], ["O", 0.4314, 0.0061, 0.7012], ["O", 0.0329, 0.3409, 0.7977], ["Sc", 0.8174, 0.1417, 0.8322], ["O", 0.2057, 0.8099, 0.8784], ["Sc", 0.6291, 0.6624, 0.5439], ["O", 0.8811, 0.508, 0.645], ["O", 0.9512, 0.3276, 0.5572], ["O", 0.6792, 0.9726, 0.7551], ["O", 0.4468, 0.9179, 0.4765], ["Sc", 0.2663, 0.6648, 0.8379], ["Sc", 0.7097, 0.4845, 0.6152], ["Sc", 0.6511, 0.3322, 0.7459], ["O", 0.2534, 0.3542, 0.7895], ["O", 0.3514, 0.5754, 0.6753], ["O", 0.8599, 0.861, 0.6083], ["O", 0.4726, 0.3171, 0.7397], ["Sc", 0.3694, 0.3389, 0.9047], ["Sc", 0.6395, 0.1618, 0.6485], ["O", 0.2575, 0.8035, 0.5101], ["Sc", 0.3917, 0.6827, 0.7312], ["Sc", 0.1051, 0.8465, 0.9293], ["O", 0.3738, 0.3832, 0.4699], ["O", 0.2034, 0.8422, 0.6082], ["O", 0.1687, 0.0644, 0.819], ["O", 0.4735, 0.2321, 0.6565], ["O", 0.3816, 0.5952, 0.79], ["Sc", 0.4506, 0.604, 0.9125], ["Sc", 0.7149, 0.6247, 0.7426], ["Sc", 0.8717, 0.4172, 0.7947], ["Sc", 0.8571, 0.3319, 0.9064], ["O", 0.9182, 0.5615, 0.5586], ["N", 0.6829, 0.6733, 0.6125], ["Sc", 0.167, 0.9567, 0.5449], ["O", 0.7897, 0.4528, 0.9512], ["Sc", 0.1838, 0.6651, 0.6685], ["Sc", 0.0666, 0.1602, 0.7748], ["Sc", 0.6609, 0.8985, 0.6077], ["Sc", 0.0253, 0.9099, 0.6341], ["O", 0.7482, 0.27, 0.501], ["O", 0.5107, 0.2537, 0.5489], ["O", 0.0132, 0.9651, 0.8921], ["O", 0.6968, 0.9905, 0.6674], ["Sc", 0.6056, 0.0983, 0.9025], ["O", 0.2556, 0.9343, 0.9489], ["O", 0.9292, 0.4775, 0.4753], ["Sc", 0.424, 0.4113, 0.7929], ["Sc", 0.3774, 0.8784, 0.9015], ["O", 0.3376, 0.0109, 0.5596], ["O", 0.2182, 0.8131, 0.7928], ["O", 0.7748, 0.4441, 0.7225], ["Sc", 0.4295, 0.8657, 0.5367], ["Sc", 0.6439, 0.1411, 0.5347], ["O", 0.4338, 0.7312, 0.8654], ["O", 0.4613, 0.8456, 0.7679], ["N", 0.8236, 0.758, 0.7159], ["Sc", 0.5744, 0.882, 0.7083], ["O", 0.6856, 0.7339, 0.7977], ["N", 0.1082, 0.6287, 0.4713], ["O", 0.8943, 0.8669, 0.9794], ["O", 0.5109, 0.2204, 0.9434], ["N", 0.8503, 0.7319, 0.8887], ["Sc", 0.2216, 0.6996, 0.5685], ["Sc", 0.9177, 0.1895, 0.5923], ["O", 0.4075, 0.6944, 0.5707], ["O", 0.7135, 0.2386, 0.8828], ["O", 0.0521, 0.0159, 0.4969], ["O", 0.1149, 0.5734, 0.7207], ["Sc", 0.7505, 0.5935, 0.9096], ["O", 0.7443, 0.2784, 0.7981], ["O", 0.1966, 0.0999, 0.7317], ["Sc", 0.3971, 0.1666, 0.595], ["N", 0.1204, 0.1165, 0.9756], ["O", 0.1549, 0.5752, 0.6082], ["N", 0.6227, 0.6222, 0.9696], ["O", 0.5928, 0.5476, 0.878], ["O", 0.4496, 0.7705, 0.951], ["O", 0.5724, 0.0717, 0.5961], ["O", 0.016, 0.2919, 0.6361], ["Sc", 0.3742, 0.1751, 0.7158], ["N", 0.3764, 0.3891, 0.9745], ["O", 0.8969, 0.5864, 0.7773], ["Sc", 0.1617, 0.4002, 0.8447], ["Sc", 0.9354, 0.6418, 0.84], ["Sc", 0.0839, 0.1505, 0.9064], ["Sc", 0.3376, 0.1449, 0.8368], ["Sc", 0.8328, 0.4193, 0.5232], ["N", 0.4513, 0.0187, 0.8676], ["O", 0.1061, 0.5775, 0.8383], ["O", 0.7661, 0.2821, 0.6249], ["N", 0.6067, 0.481, 0.7908], ["O", 0.5114, 0.5458, 0.5014], ["N", 0.225, 0.2507, 0.8817], ["N", 0.7267, 0.9848, 0.8466], ["O", 0.4692, 0.3001, 0.846], ["Sc", 0.8196, 0.042, 0.7138], ["Sc", 0.8274, 0.9085, 0.9002], ["O", 0.6088, 0.8464, 0.5475], ["N", 0.8847, 0.8675, 0.4755], ["N", 0.2779, 0.8101, 0.6991], ["O", 0.5041, 0.8503, 0.6391], ["O", 0.9121, 0.0624, 0.7774], ["Sc", 0.1429, 0.4035, 0.739], ["Sc", 0.1045, 0.9008, 0.8307], ["O", 0.7984, 0.0728, 0.5609], ["O", 0.9662, 0.8059, 0.8014], ["N", 0.5622, 0.6889, 0.7069], ["O", 0.0142, 0.2776, 0.7203], ["Sc", 0.8463, 0.7067, 0.6503], ["Sc", 0.6454, 0.3854, 0.8467], ["Sc", 0.0131, 0.4603, 0.6005], ["O", 0.2483, 0.3183, 0.6935], ["O", 0.2629, 0.0977, 0.6418], ["Sc", 0.1231, 0.1776, 0.6738], ["O", 0.0415, 0.799, 0.5471], ["N", 0.3221, 0.5052, 0.8798], ["O", 0.9757, 0.0459, 0.6739], ["O", 0.3382, 0.3473, 0.5939], ["Sc", 0.9869, 0.7101, 0.7406], ["O", 0.7589, 0.6776, 0.4977], ["O", 0.0218, 0.7528, 0.6678], ["Sc", 0.549, 0.644, 0.8204], ["Sc", 0.3368, 0.9252, 0.6507], ["Sc", 0.2999, 0.9335, 0.7513], ["O", 0.0324, 0.0323, 0.5821], ["Sc", 0.479, 0.4204, 0.5579], ["O", 0.951, 0.2093, 0.8682], ["Sc", 0.9052, 0.9358, 0.5456], ["Sc", 0.3779, 0.399, 0.6532], ["N", 0.7105, 0.001, 0.9427], ["N", 0.835, 0.4706, 0.8597], ["Sc", 0.7939, 0.8764, 0.7947], ["N", 0.6157, 0.0998, 0.4684], ["O", 0.6735, 0.4728, 0.5543], ["O", 0.7456, 0.2062, 0.7052], ["O", 0.0653, 0.709, 0.9672]]}, "definitions": "The barrier for holes is the channel's valence edge less the insulator's, and that for electrons is the insulator's conduction edge less the channel's. By our own rule, the glass's valence edge passes over one filled level for every 20 anions, which in oxides usually puts it 0.2 to 0.7 eV under the highest, and with nitrogen can put it further. Its conduction edge passes over up to as many empty levels that are spread over fewer than ten atoms.", "run_times": ["r²SCAN and HSE06 on the channel's crystal in our DFT code (8 atoms): 40 s on 16 vCPUs (AMD EPYC).", "melt, quench and vibrations of the glass with PET-MAD, 6 runs (111 atoms): 2,150 to 3,052 s each on 4 vCPUs (AMD EPYC).", "r²SCAN relaxation of the glass in our DFT code, 6 runs (111 atoms): 110 to 564 s each on 16 vCPUs (AMD EPYC).", "levels of the glass in our DFT code, once with HSE06 and twice with dielectric-dependent PBE0, 6 runs (111 atoms): 247 to 531 s each on 16 vCPUs (AMD EPYC).", "melt and quench of the insulator on the channel with PET-MAD, 10 runs (230 atoms): 503 to 1,784 s each on 16 vCPUs (AMD EPYC, Intel Xeon).", "r²SCAN relaxation of the stack in our DFT code, 10 runs (230 atoms): 162 to 500 s each on 16 vCPUs (AMD EPYC, Intel Xeon)."]}